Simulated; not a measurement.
{"formula": "Ti2MoSi2", "space_group": "P4/mbm", "property": "Bader charges", "method": {"name": "r²SCAN, with Bader's analysis of the density", "program": "our DFT code", "known_error": "In our tests on over 100 crystals, our DFT code's and VASP's mean charges of an element differed by 0.01 e in the median, and by about 0.3 e at most, in perchlorates, where our DFT code's match a calculation with all the electrons."}, "notes": ["A Bader charge is not an oxidation state: in a salt it's usually smaller, and in an alloy it also counts how the atoms share the space.", "Our own script averages the atoms' charges, and gives any maximum of the density on a bond between two like atoms of a non-metal or metalloid to those atoms.", "Electrons between the atoms, as in an electride, count as an atom's unless the density has a maximum there."], "values": {"mean_charges_e": {"Ti": 1.32, "Mo": -0.21, "Si": -1.22}, "mean_basin_volumes_Å3": {"Ti": 10.0, "Mo": 18.8, "Si": 17.4}}, "structure": {"cell": {"a": 6.514, "c": 3.474}, "sites": [["Ti", "4g", 0.1722, 0.6722, 0], ["Mo", "2b", 0, 0, 0.5], ["Si", "4h", 0.3716, 0.8716, 0.5]], "relaxed_in": "r²SCAN", "starting_structure": "a calculated one from the Alexandria database"}, "ground_state": {"method": "r²SCAN", "program": "our DFT code", "energy_above_hull_meV_per_atom": 0, "magnetic_order": "none"}, "run_times": {"this_property": ["Our DFT code, r²SCAN single point with Bader charges (10 atoms, 576 k-points): 23 s on 4 vCPUs (AMD EPYC)."]}}